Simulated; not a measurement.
{"formula": "K4InBr4Cl", "space_group": "I4/m", "property": "electric field gradients and quadrupole couplings", "method": {"name": "r²SCAN+rVV10", "program": "dft", "known_error": "In our tests on 74 crystals, 83 quadrupole couplings of various elements lay typically 10% from the measured ones, and within 25% four times in five, though small ones can be far off."}, "notes": ["The gradients are for atoms at rest. Vzz is the tensor's principal value of largest size. A coupling is the size of eQVzz/h, for the isotope's tabulated quadrupole moment Q (Stone, IAEA, INDC(NDS)-0833, 2021).", "Spin–orbit coupling is left out, which can move the gradients at and beside In. In our tests it moved some heavy elements' by next to nothing, and Bi's in Bi₂Se₃ by over half.", "The remaining notes are on the crystal's structure and ground state.", "The gap of a halide in r²SCAN+rVV10 is typically 25 to 35% too narrow, by our tests."], "values": {"sites": {"K": {"Vzz_1e21_V_per_m2": 0.126, "asymmetry": 0.12, "isotope": "39K", "quadrupole_coupling_size_MHz": 0.184, "highest_NQR_line_MHz": 0.092}, "In": {"Vzz_1e21_V_per_m2": 1.94, "asymmetry": 0.0, "isotope": "115In", "quadrupole_coupling_size_MHz": 36.2, "highest_NQR_line_MHz": 6.04}, "Br": {"Vzz_1e21_V_per_m2": 2.77, "asymmetry": 0.05, "isotope": "79Br", "quadrupole_coupling_size_MHz": 20.7, "highest_NQR_line_MHz": 10.4}, "Cl": {"Vzz_1e21_V_per_m2": 2.4, "asymmetry": 0.0, "Vzz_axis": "along c (towards a neighbouring In)", "isotope": "35Cl", "quadrupole_coupling_size_MHz": 4.74, "highest_NQR_line_MHz": 2.37}}}, "structure": {"cell": {"a": 10.257, "c": 6.495}, "sites": [["K", "8h", 0.2092, 0.4012, 0], ["In", "2a", 0, 0, 0], ["Br", "8h", 0.0976, 0.6972, 0], ["Cl", "2b", 0, 0, 0.5]], "relaxed_in": "r²SCAN+rVV10", "starting_structure": "a calculated one, made by putting other elements into a structure from the Materials Project or the Crystallography Open Database and relaxing it with the learned potential PET-OMat"}, "ground_state": {"method": "r²SCAN+rVV10", "program": "dft", "energy_above_hull_meV_per_atom": 24, "magnetic_order": "none"}, "notes_on_the_results": {"notes": ["By Löwdin's projections, Cl's p orbital along the axis of Vzz holds 1.82 electrons, and the two across it 1.93 each on average. These counts move charge from anions to cations, so they compare only between sites with like neighbours, and to about 0.03 electron. In our tests an imbalance of under 0.2 electron followed the gradient poorly."]}, "run_times": {"this_property": ["r²SCAN+rVV10 single point with electric field gradients (10 atoms, 108 k-points): 24 s on 4 vCPUs (Intel Xeon).", "r²SCAN+rVV10 single point (10 atoms, 108 k-points): 50 s on 4 vCPUs (Intel Xeon).", "Together these used 4.9 vCPU-minutes."]}}